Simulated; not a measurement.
{"formula": "CdCN2", "space_group": "R-3m", "property": "core-level shift in X-ray photoemission", "of": {"line": "N 1s", "reference": "TiN, in space group 225"}, "method": {"name": "r²SCAN without spin–orbit coupling, with a core electron taken out of one atom in a supercell of 64 atoms, and the valence electrons relaxed (ΔSCF). Our own script subtracts the reference crystal's result", "program": "VASP 6.6.1, with our DFT code and pydefect 0.10.1 for a charged supercell's images", "known_error": "In our tests on 31 lines of mostly covalent crystals with a gap and no oxygen or halogen, it missed the measured shifts by 0.3 eV on average, usually too high, and by about 0.9 in diamond, AlN and ZnS, while in ionic oxides most shifts were about 1 eV too high."}, "notes": ["The hole leaves the supercell charged. The screening part includes a correction of +0.55 eV for its periodic images, with the electrons' permittivity of 3.2 to 6.0 that our DFT code gives in r²SCAN.", "Counted from the valence band's top, as the known error's measurements of such crystals are too, a shift tells as much of that top as of the atom's charge. Counted from the Fermi level, as most spectra are, the line would lie higher by up to that top's real distance from the conduction band. The top is r²SCAN's, whose error differs between kinds of state, so a small shift between two crystals with unlike tops may be the functional's.", "A positive shift is a higher binding energy than the reference's. The initial-state part is from the level's depth in the ground state, and the screening part is positive where the hole is screened less well than in the reference. Satellites, vibrations and surfaces are left out.", "The level's depth is from the crystal's own cell, and the screening part from two runs of the supercell with the same settings, with the hole and without. There the hole's atom is a species of its own, and the others may have softer PAW files.", "The reference was calculated at its measured structure.", "The remaining notes are on the crystal's structure and ground state.", "The gap in r²SCAN is typically 20 to 30% too narrow, by our tests."], "values": {"binding_energy_from_the_valence_band_top_eV": 396.86, "binding_energy_shift_eV": -0.31, "initial_state_part_eV": -1.83, "screening_part_eV": 1.52, "counted_from": "the valence band's top", "reference_counted_from": "the Fermi level"}, "structure": {"cell": {"a": 3.547, "c": 14.548}, "sites": [["Cd", "3a", 0, 0, 0], ["C", "3b", 0, 0, 0.5], ["N", "6c", 0, 0, 0.4156]], "relaxed_in": "r²SCAN", "starting_structure": "a measured one from the Crystallography Open Database"}, "ground_state": {"method": "r²SCAN", "program": "our DFT code", "energy_above_hull_meV_per_atom": 0, "magnetic_order": "none"}, "run_times": {"this_property": ["Our DFT code, r²SCAN DFPT permittivity and Born charges with their ground state (4 atoms, 320 k-points): 42 s on 4 vCPUs (Intel Xeon).", "pydefect, image-charge correction: 2 s on 4 vCPUs (AMD EPYC).", "Its runs, timed or not, include those on its reference."]}}